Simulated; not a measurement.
{"formula": "BaSO4", "space_group": "Pnma", "property": "relaxed structure and ground state", "method": {"name": "vdW-DF3-opt2", "program": "VASP 6.6.1", "in_general": "The crystal is relaxed with density functional theory in VASP, a plane-wave PAW code, using vdW-DF3-opt2, a nonlocal van der Waals functional, with spin. DFT starts from a learned potential's guess (PET-MAD or PET-OMat) where that lies near the starting structure, and from the starting structure too where the guess goes far. A few collinear magnetic orders are tried wherever a moment survives, and the relaxation keeps the starting symmetry unless such an order lowers it. All this is at 0 K, for perfectly ordered crystals, without zero-point energy, spin–orbit coupling or a Hubbard U. VASP gives the energies, forces and stresses, and our own optimiser moves the atoms and the cell, with the stress corrected for the finite cutoff."}, "structure": {"cell": {"a": 8.864, "b": 5.428, "c": 7.144}, "sites": [["Ba", "4c", 0.1839, 0.25, 0.1581], ["S", "4c", 0.0646, 0.25, 0.6903], ["O", "4c", 0.1894, 0.25, 0.5502], ["O", "4c", 0.4135, 0.25, 0.8976], ["O", "8d", 0.081, 0.0264, 0.8131]], "relaxed_in": "vdW-DF3-opt2", "starting_structure": "a measured one from the Crystallography Open Database", "before_relaxation": {"space_group": "Pnma", "cell": {"a": 8.881, "b": 5.454, "c": 7.157}, "sites": [["Ba", "4c", 0.1845, 0.25, 0.1584], ["S", "4c", 0.0625, 0.25, 0.691], ["O", "4c", 0.1824, 0.25, 0.5501], ["O", "4c", 0.412, 0.25, 0.8927], ["O", "8d", 0.0806, 0.0301, 0.8111]]}}, "values": {"volume_Å3_per_atom": 14.32, "density_g_per_cm3": 4.51, "formation_energy_eV_per_atom": -2.401, "band_gap_eV": 6.17, "least_direct_gap_eV": 6.21, "magnetic_order": "none"}, "measured": ["Measured at 293 K: a = 8.881 Å, b = 5.454 Å and c = 7.157 Å (Paulsen et al., Zeitschrift für Kristallographie - New Crystal Structures, 2023; COD 8107510). The relaxed volume is 0.8% smaller. In the measured cell, the relaxed fractional coordinates put every atom within 0.07 Å of its measured place."], "notes_on_the_results": {"notes": ["Relaxed BaSO₄: space group Pnma, 24 atoms in the primitive cell, 14.32 Å³ per atom, 4.51 g/cm³", "Neighbours: Ba has 12 O at 2.76 to 3.32 Å [1 more O at 3.98 Å]. S has 4 O (1 at 1.48, 1 at 1.49 and 2 at 1.50 Å). O1 has 1 S at 1.49 Å and 3 Ba (1 at 2.80 and 2 at 3.04 Å). O2 has 1 S at 1.48 Å and 3 Ba (1 at 2.76 and 2 at 3.32 Å). O3 has 1 S at 1.50 Å and 3 Ba (1 at 2.79, 1 at 2.80 and 1 at 2.89 Å). The shortest Ba–S distance is 3.51 Å.", "Formation energy: −2.401 eV per atom, from bcc Ba (space group Im-3m), orthorhombic S₈ (space group Fddd) and O₂ molecules.", "Magnetism: no moments survive from a start with parallel spins.", "Band gap (vdW-DF3-opt2): 6.17 eV, indirect, from a point near k = (0, 0, 0.33) to Γ. At their nearest, the two edges' k-points lie 0.29 Å⁻¹ apart. The least direct gap is 6.21 eV, at Γ. Here k is in the reciprocal axes of the conventional cell."]}, "run_times": {"this_calculation": ["The learned potential PET-MAD, first guess at the structure, which DFT may not use (24 atoms): 11 s on 4 vCPUs (Intel Xeon).", "VASP, vdW-DF3-opt2 single point, 2 runs (24 atoms): 85 s (72 k-points) and 88 s (18 k-points, spin-polarised, light settings) on 32 vCPUs (Intel Xeon).", "The learned potential PET-OMat, finite-difference Hessian to precondition DFT's relaxation (24 atoms): 14 s on 4 vCPUs (Intel Xeon).", "VASP, vdW-DF3-opt2 relaxation (24 atoms, 18 k-points, 3 steps): 3.0 min on 32 vCPUs (AMD EPYC).", "VASP, vdW-DF3-opt2 single point with band energies (24 atoms, 36 k-points, bands at 81 k-points): 3.5 min on 32 vCPUs (Intel Xeon).", "Together these used 5.0 vCPU-hours."]}}